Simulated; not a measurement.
{"formula": "Sr2CrMoO6", "space_group": "P2_1/c", "property": "magnetic ground state among collinear orders", "method": {"name": "r²SCAN+U (U = 1 eV on Cr and 2.7 eV on Mo)", "program": "dft", "known_error": "On oxides and halides with a U in our tests, it told rightly whether a magnet has a net moment or is an antiferromagnet in 158 of 184, missed measured ordered moments by 0.3 μB on average, and gave an order to 10 of 11 that really have none. Its competing phases and elements may have used one too. Put on one zero, their energies agreed within 0.13 meV per atom in nine of ten, but about one magnetic run in fifty ended in another state."}, "notes": ["The moments are spins alone, and a site's is that within a sphere whose radius is about 0.4 of its atom's shortest bond. That holds only a third to three quarters of a 4d or 5d ion's spin.", "The gap in r²SCAN+U may be too narrow, but a U on Mo or W can also open a gap in a crystal that is really a metal."], "caution": "Some of these results are doubtful; see the notes after them.", "structure": {"cell": {"a": 5.544, "b": 5.517, "c": 9.651, "beta": 125.2}, "sites": [["Sr", "4e", 0.2497, 0.0035, 0.7492], ["Cr", "2a", 0, 0, 0], ["Mo", "2d", 0.5, 0, 0.5], ["O", "4e", 0.2148, -0.0007, 0.2489], ["O", "4e", 0.2605, 0.7457, 0.0186], ["O", "4e", 0.2779, 0.2494, 0.0161]], "relaxed_in": "r²SCAN+U (U = 1 eV on Cr and 2.7 eV on Mo)", "starting_structure": "a calculated one from the Alexandria database"}, "values": {"magnetic_order": "ferrimagnetic", "kind_of_order_is_decided_in_this_method": true, "net_moment_μB_per_formula_unit": 2.0, "magnetisation_T": 0.19, "site_moments_μB": {"Cr": 2.31, "Mo": -0.48}, "list_of_orders": [{"order": "the ground state's order (spins opposed in all of the Cr–Mo pairs at 3.92 Å, all at 3.95 Å and none of the Cr–Cr pairs at 5.56 Å)", "energy_meV_per_magnetic_atom": -68}, {"order": "spins opposed in half of the Cr–Mo pairs at 3.92 Å, all at 3.95 Å and 3/5 of the Cr–Cr pairs at 5.56 Å", "energy_meV_per_magnetic_atom": -62}, {"order": "spins opposed in half of the Cr–Mo pairs at 3.92 Å, all at 3.95 Å and 2/5 of the Cr–Cr pairs at 5.56 Å", "energy_meV_per_magnetic_atom": -58}, {"order": "parallel spins", "energy_meV_per_magnetic_atom": 0}]}, "ground_state": {"method": "r²SCAN+U", "program": "dft", "energy_above_hull_meV_per_atom": 0}, "notes_on_the_results": {"notes": ["By their coarse meshes of k-points, the list's energies can be several meV off.", "Spins are opposed in all of the Cr–Mo pairs at 3.91 Å and in all at 3.94 Å. The pairs that O bridges at over 140° are Cr–O–Mo at 3.91 Å (171 to 172°) and 3.94 Å (169°), all opposed.", "This is the lowest state found from 15 collinear starts. The list's distances and energies, per Cr or Mo atom, are from rougher runs with fewer k-points, on the structure relaxed from parallel spins. With the two compared states relaxed and with the full k-points, this state lies 77 meV per Cr or Mo atom below parallel spins. The list leaves out further states, from −49 up.", "The electrons with a U may settle in several states, and this is the lowest that a search found in this cell."]}}